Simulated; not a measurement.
{"formula": "TlHgRhF6", "space_group": "P312", "property": "orbital make-up of the electronic states", "method": {"name": "r²SCAN, with Löwdin's projections of the states", "program": "our DFT code", "known_error": "In our tests on 61 crystals, our DFT code and VASP agreed within 0.05 eV on a centre and 1 point on a share nine times in ten, but another choice of orbitals often changes a share by 10 to 60% of itself, and typically moves a centre by 0.1 eV, or by 0.3 for an early metal's d and 0.7 for a metal's p."}, "notes": ["Our DFT code projects the states on free atoms' orbitals, made orthogonal by Löwdin's method, and our own script averages over energy, so counts and shares are approximate.", "A shell's centre is the mean energy of the middle 80% of its filled states, over all its element's atoms, and its marks are the means around their 10% and 90% points. Its count includes its share of the bonds, so a formally empty shell has one too.", "What a shell has below the lowest energy that is counted, as in the 2s bands of N, O and F, is left out, so its count can be short.", "Energies are from the valence-band top, and states are counted down to −12 eV, or −17 for Tl 6s and Hg 5d. A shell may have gaps between its marks, so its centre is a mean and needn't be a level. Weight in a distant band can pull a mark far out, and the centre too.", "The shares of the highest filled and the lowest empty state are means over any states that are degenerate with them. Those within 0.3 eV can differ, since a flatter band nearby can outweigh that state.", "These states are calculated without spin–orbit coupling, which would split Hg 5d and Tl 6p.", "The remaining notes are on the crystal's structure and ground state.", "In our tests on compounds of Rh, Ir, Pd, Pt or Au with oxygen or a halogen, the gap in r²SCAN was typically 30 to 50% narrower than HSE06's, which may itself be too wide.", "With spin–orbit coupling a gap in r²SCAN is usually too narrow, so it needn't be nearer the real one than the gap without."], "caution": "Some of these results are doubtful; see the notes after them.", "values": {"filled_shells": {"Tl 6s": {"electrons_per_atom": 1.9, "centre_eV": -2.66, "lower_mark_eV": -5.8, "upper_mark_eV": -1.5}, "Tl 6p": {"electrons_per_atom": 0.3, "centre_eV": -4.48, "lower_mark_eV": -6.3, "upper_mark_eV": -1.3}, "Hg 5d": {"electrons_per_atom": 9.9, "centre_eV": -5.46, "lower_mark_eV": -6.7, "upper_mark_eV": -2.9}, "Rh 4d": {"electrons_per_atom": 7.0, "centre_eV": -1.89, "lower_mark_eV": -6.2, "upper_mark_eV": -0.1}, "F 2p": {"electrons_per_atom": 5.6, "centre_eV": -4.38, "lower_mark_eV": -6.3, "upper_mark_eV": -2.4}}, "shares_within_0.3_eV_of_the_valence_band_top_percent": {"Rh 4d": 72, "F 2p": 25, "Tl 6s": 1, "Tl 6p": 1, "Hg 5d": 1, "the rest": 1}, "shares_within_0.3_eV_of_the_conduction_band_bottom_percent": {"F 2p": 21, "Rh 4d": 21, "Tl 6p": 10, "Tl 6s": 1, "the rest": 47}, "shares_of_the_highest_filled_state_percent": {"Rh 4d": 62, "F 2p": 29, "Tl 6s": 6, "Hg 5d": 1, "the rest": 1}, "shares_of_the_lowest_empty_state_percent": {"Rh 4d": 31, "F 2p": 17, "Tl 6p": 16, "the rest": 35}}, "structure": {"cell": {"a": 5.845, "c": 5.591}, "sites": [["Tl", "1a", 0, 0, 0], ["Hg", "1d", "1/3", "2/3", 0.5], ["Rh", "1f", "2/3", "1/3", 0.5], ["F", "6l", 0.3884, 0.0447, 0.6932]], "relaxed_in": "r²SCAN", "starting_structure": "a calculated one from the Alexandria database"}, "ground_state": {"method": "r²SCAN", "program": "our DFT code", "energy_above_hull_meV_per_atom": 18, "magnetic_order": "none"}, "notes_on_the_results": {"notes": ["The rest of the states lies in shells that aren't named, such as most elements' outer s, or in no orbital, as between the atoms. At the conduction-band bottom it is so large that the named shells are a poor description. Most metals' empty p shells aren't projected on, so their neighbours' counts and shares take in part of that weight."]}, "run_times": {"this_property": ["Our DFT code, r²SCAN single point with density of states (9 atoms, 5×5×5 k-mesh, 1,210-point k-mesh for the density of states): 13 s on 16 vCPUs (Intel Xeon)."]}}